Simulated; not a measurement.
{"formula": "Y3Au3Sb4", "space_group": "I-43d", "property": "doping limits", "method": {"name": "r²SCAN supercells of the charged native defects, at one k-point, corrected for their size, and set against HSE06's band edges", "program": "VASP 6.6.1, with our DFT code for the band edges and the permittivity, and pydefect 0.10.1 for the correction", "known_error": "Where two crystals' limits differed by 0.75 eV or more, the one with the lower value had reached the higher measured carrier density in 26 of 26 p-type pairs, mostly against three oxides, and 36 of 47 n-type ones, and in wide gaps the limits can be too hopeful by 0.7 eV or more."}, "notes": ["The limits are from vacancies of Y, Au and Sb; interstitial Y, Au and Sb; the antisites Sb on Y, Sb on Au, Y on Sb, Y on Au, Au on Sb and Au on Y. Net charges are in brackets, with any spin. With its electrons paired, each is taken at its usual charges, or, if it has none, at growing charges of both signs, up to one that is too great for it, and beyond 4 only as far as its ions' full charges lead. Unpaired electrons are tried where one of those states has a level for them. A listed state needn't be the defect's stable one anywhere in the gap, and at a high charge may include carriers that the host traps beside it. The supercell has 60 atoms, and its images lie 9.9 Å apart. There, at one mean-value k-point, away from Γ, VASP relaxed 109 defect structures with PBEsol, and then, with r²SCAN, each defect's best at each charge that it held. A relaxation stops, often at its first step in the second functional, once it is predicted to gain under 4 meV more in the first or 8 meV in the second, and that gain is counted. One that runs out of steps may have up to 50 meV left. The size correction (after Kumagai and Oba) uses a static permittivity of 31.", "A limit is the Fermi level at which the first of these native defects costs nothing, and says nothing of whether a dopant dissolves or is shallow."], "caution": "The crystal's structure or ground state is in some doubt; see the notes after the results.", "values": {"host_band_gap_eV": 0.97, "p_type_limit_above_valence_band_eV": -0.24, "n_type_limit_below_conduction_band_eV": -0.19, "growth_for_these_limits": "the best for each doping"}, "structure": {"cell": {"a": 9.908}, "sites": [["Y", "12a", 0.375, 0, 0.25], ["Au", "12b", 0.875, 0, 0.25], ["Sb", "16c", 0.0867, 0.0867, 0.0867]], "relaxed_in": "r²SCAN", "starting_structure": "a measured one from the Crystallography Open Database"}, "ground_state": {"method": "r²SCAN", "program": "our DFT code", "energy_above_hull_meV_per_atom": 0, "magnetic_order": "none"}, "notes_on_the_results": {"notes": ["Aligned by the mean electrostatic potential, HSE06's valence-band top lies 0.16 eV below r²SCAN's, and its conduction-band bottom 0.02 eV above r²SCAN's, whose gap is 0.79 eV with the supercell's settings. These values leave out spin–orbit coupling, which narrows the ground state's gap by 0.07 eV. The chemical potentials are bounded by the crystal's competing phases, calculated in our DFT code with r²SCAN at 0 K. Any lower form of its own formula is ignored.", "p-type limit: −0.24 eV, counted from the valence-band top into the gap, and so inside the band. Only with the Fermi level there would interstitial Au (+) cost nothing. By HSE06's edges that is too near the edge to tell whether p-type doping is hindered. This is in the growth that favours p-type doping most, with chemical potentials, counted from the elements at 0 K, of −2.80 eV for Y, −0.31 eV for Au and 0.00 eV for Sb, in equilibrium with elemental Sb and solid YSb from the Materials Project.", "In that growth, with the Fermi level at the valence-band top, the formation energies, in the order in which the donors would pin it, are 0.24 eV for interstitial Au (+), 1.55 eV for Sb on Au (4+), 1.38 eV for interstitial Sb (3+), 1.89 eV for interstitial Sb (4+, spin 1/2), 1.49 eV for Sb on Au (3+, spin 1/2), 1.78 eV for the Sb vacancy (3+), 1.34 eV for Au on Sb (2+), 2.83 eV for interstitial Y (4+, spin 1/2), 3.89 eV for Y on Sb (5+, spin 1/2), 1.58 eV for Sb on Au (2+), 3.54 eV for Y on Sb (4+), 1.79 eV for the Sb vacancy (2+, spin 1/2), 1.95 eV for interstitial Sb (2+, spin 1/2), 3.35 eV for interstitial Y (3+, spin 1), 3.39 eV for Y on Sb (3+, spin 1/2), 1.51 eV for Au on Sb (+, spin 1/2), 3.31 eV for Y on Sb (2+), 1.89 eV for the Sb vacancy (+), 4.02 eV for interstitial Y (2+, spin 3/2), 4.16 eV for Y on Au (2+), 2.12 eV for Sb on Au (+, spin 1/2), 2.22 eV for interstitial Sb (+), 3.40 eV for Y on Sb (+, spin 1/2), 4.81 eV for Y on Au (+, spin 1/2) and 4.89 eV for interstitial Y (+). Where a defect costs more at a greater charge, by these energies it never takes that charge with the Fermi level in the gap. Interstitial Au (+) has 2 Sb at 2.59 Å, 3 Y at 2.91 Å and 3 Au at 2.97 Å.", "n-type limit: −0.19 eV, counted from the conduction-band bottom into the gap, and so inside the band. Only with the Fermi level there would the Y vacancy (3−) and Au on Sb (2−) cost nothing. By HSE06's edges that is too near the edge to tell whether n-type doping is hindered. This is in the growth that favours n-type doping most, with chemical potentials, counted from the elements at 0 K, of −2.43 eV for Y, −0.19 eV for Au and −0.37 eV for Sb, in equilibrium with solid YSb from the Materials Project.", "In that growth, with the Fermi level at the conduction-band bottom, the formation energies, in the order in which the acceptors would pin it, are 0.56 eV for the Y vacancy (3−), 0.38 eV for Au on Sb (2−), 0.26 eV for the Au vacancy (−), 0.86 eV for Au on Sb (3−, spin 1/2), 1.26 eV for Au on Sb (4−), 0.73 eV for the Au vacancy (2−, spin 1/2), 0.98 eV for Au on Y (2−), 1.24 eV for the Y vacancy (2−, spin 1/2), 1.93 eV for the Sb vacancy (3−), 0.78 eV for Au on Sb (−, spin 1/2), 1.89 eV for the Sb vacancy (2−, spin 1/2), 2.37 eV for Sb on Y (2−), 2.99 eV for Sb on Au (2−), 3.49 eV for Y on Sb (2−), 1.75 eV for Au on Y (−, spin 1/2), 1.93 eV for the Sb vacancy (−), 2.08 eV for Sb on Y (−, spin 1/2), 3.09 eV for Y on Sb (−, spin 1/2), 3.09 eV for Sb on Au (−, spin 1/2) and 3.83 eV for interstitial Sb (−). Where a defect costs more at a greater charge, by these energies it never takes that charge with the Fermi level in the gap. Around the Y vacancy (3−), its 4 nearest Au (at first 3.03 Å away) move by under 0.05 Å on average, and its 8 nearest Sb (at first 3.39 to 3.47 Å away) move by under 0.05 Å on average.", "Interstitial Au (3+), interstitial Au (2+), Sb on Y (2+), Sb on Y (+), Y on Sb (6+), Au on Sb (4+) and Au on Sb (3+) are left out, since each doesn't hold that charge here, and takes electrons from the valence band or from distant atoms. Interstitial Sb (3−), interstitial Sb (2−), Sb on Y (4−), Sb on Y (3−), Sb on Au (4−), Sb on Au (3−), Y on Sb (4−) and Y on Sb (3−) are left out, since each doesn't hold that charge here, and gives electrons to the conduction band or to distant atoms. Whether a defect holds a charge was tested only in PBEsol or r²SCAN, so a state that is left out might be held with the Fermi level between r²SCAN's band edge and HSE06's. The p-type limit lies beyond r²SCAN's own band edge, so such a state could pin the Fermi level sooner. A hole or an electron in a wide orbital that is made of a band's own states is taken to move with that band's edge from r²SCAN to HSE06. The formation energies above include that change, which is 0.33 eV for the Sb vacancy (3+), 0.16 eV for the Sb vacancy (2+, spin 1/2), 0.16 eV for interstitial Sb (2+, spin 1/2), 0.49 eV for interstitial Sb (4+, spin 1/2), 0.04 eV for interstitial Y (+), 0.02 eV for interstitial Y (2+, spin 3/2), 0.33 eV for Sb on Au (4+), 0.16 eV for Sb on Au (3+, spin 1/2), 0.33 eV for Y on Sb (2+), 0.66 eV for Y on Sb (4+), 0.49 eV for Y on Sb (3+, spin 1/2), 0.16 eV for Y on Sb (+, spin 1/2), 0.82 eV for Y on Sb (5+, spin 1/2), 0.66 eV for Au on Sb (2+), 0.49 eV for Au on Sb (+, spin 1/2), 0.16 eV for the Y vacancy (2−, spin 1/2), 0.02 eV for the Au vacancy (2−, spin 1/2), 0.04 eV for interstitial Sb (−), 0.04 eV for Sb on Y (2−), 0.02 eV for Sb on Y (−, spin 1/2), 0.04 eV for Y on Sb (2−), 0.02 eV for Y on Sb (−, spin 1/2), 0.16 eV for Au on Sb (−, spin 1/2), 0.02 eV for Au on Sb (3−, spin 1/2) and 0.16 eV for Au on Y (−, spin 1/2).", "The remaining notes are on the crystal's structure and ground state.", "Without spin–orbit coupling, a narrow gap in r²SCAN of a compound of Sb, Te, Hg or Tl can be too wide as well as too narrow."]}, "run_times": {"this_property": ["Our DFT code, r²SCAN single point (20 atoms, 3×3×3 k-mesh): 10 s on 4 vCPUs (AMD EPYC).", "Our DFT code, HSE06 single point with band energies (20 atoms, 32 k-points, bands at 1 k-point): 2.7 min on 16 vCPUs (AMD EPYC).", "Our DFT code, r²SCAN single point with band energies (20 atoms, 32 k-points, bands at 4 k-points): 15 s on 4 vCPUs (AMD EPYC).", "Our DFT code, r²SCAN DFPT Γ-point phonons, permittivity and Born charges with their ground state (20 atoms, 4×4×4 k-mesh, further k-points of its own for the field's response): 4.9 min on 16 vCPUs (AMD EPYC).", "pydefect, finite-size charge corrections, 163 runs: 2 to 5 s each on 4 vCPUs, summing to 8.0 min.", "Its runs, timed or not, include those on the perfect crystal, and any on an element, but not those behind its hull of competing phases."]}}